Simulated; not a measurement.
{"formula": "Tl2CeBiSe4", "space_group": "P2/m", "property": "effective masses", "method": {"name": "r²SCAN+rVV10 without spin–orbit coupling or phonons, as the bare bands' conductivity masses, averaged over each edge's carriers at 300 K", "program": "The DFT code and BoltzTraP2 26.3.1", "known_error": "We have no test on magnets or on bands as narrow as its holes', whose masses depend strongly on the functional, and whose real carriers often hop as small polarons."}, "notes": ["A carrier's mass is the harmonic mean over directions.", "The distance to the next band is the least at one k-point, among the states within 0.1 eV of the edge.", "A density-of-states mass is that of one band with both spins which would hold as many carriers.", "Spin–orbit coupling on its heavy atoms can change the masses markedly.", "The moments are held in their order, which a real crystal may have lost at 300 K. Another order, even of nearly the same energy, can halve or double a heavy mass.", "Values are capped at 50 mₑ. A heavier mass is only rough, and the interpolation's noise can make it far too light.", "Coordinates of k are in the reciprocal axes of the conventional cell.", "The remaining notes are on the crystal's structure and ground state.", "r²SCAN leaves the 4f electron of trivalent Ce at the Fermi level, which can make an insulator a metal. A partly filled 4f shell has several states in r²SCAN, and a calculation can end in one that is up to 0.1 eV per atom above the lowest.", "The ground state leaves out spin–orbit coupling, which may narrow or close its gap.", "Beside the open 4f shell of trivalent Ce, Eu or Yb, the gap in r²SCAN+rVV10 usually opens at the 4f levels, and was 4 to 8 times too narrow in our tests on five oxides.", "r²SCAN+rVV10 can choose the wrong magnetic order, or give one to a crystal that really has none."], "caution": "Some of these results are doubtful; see the notes after them.", "structure": {"cell": {"a": 7.432, "b": 4.292, "c": 7.986, "beta": 108.1}, "sites": [["Tl", "1a", 0, 0, 0], ["Tl", "1e", 0.5, 0.5, 0], ["Ce", "1f", 0, 0.5, 0.5], ["Bi", "1g", 0.5, 0, 0.5], ["Se", "2m", 0.2395, 0, 0.715], ["Se", "2n", 0.2626, 0.5, 0.2841]], "relaxed_in": "r²SCAN+rVV10", "starting_structure": "a calculated one from the Alexandria database"}, "values": {"electron_mass_mₑ": 0.23, "electron_masses_by_direction_mₑ": {"along b": 0.15, "along [101]": 0.19, "at 5° from [10−1]": 1.1}, "electron_density_of_states_mass_mₑ": 0.22, "effective_density_of_conduction_states_at_300_K_per_cm3": 2.5e+18, "conduction_bottom_at": "Γ", "distance_to_the_next_conduction_band_of_its_spin_eV": 0.19, "distance_to_the_conduction_bottom_of_the_other_spin_eV": 0.08, "hole_mass_mₑ": "over 50", "hole_masses_by_direction_mₑ": {"along b": 26, "at 20° from the normal to the ab plane": "over 50", "at 20° from a": "over 50"}, "hole_density_of_states_mass_mₑ": 15, "effective_density_of_valence_states_at_300_K_per_cm3": 1.5e+21, "valence_top_at": "zone-boundary point k = (0.5, 0.5, 0)", "distance_to_the_next_valence_band_of_its_spin_eV": 0.64, "distance_to_the_valence_top_of_the_other_spin_eV": 0.63}, "ground_state": {"method": "r²SCAN+rVV10", "program": "dft", "energy_above_hull_meV_per_atom": 4, "magnetic_order": "ferromagnetic", "kind_of_order_is_decided_in_this_method": false}, "notes_on_the_results": {"notes": ["Holes, whose edge lies at the zone-boundary point k = (0.5, 0.5, 0): 25.5 mₑ along b, 100 at 20° from the normal to the ab plane and 220 at 20° from a, with a harmonic mean of 56. Their density-of-states mass, that of one band with both spins which would hold as many carriers as all their valleys do, is 15.3 mₑ. At the edge's own wavevector, the next band of its spin lies 1.23 eV lower. Among the states within 0.1 eV of the edge, that vertical distance falls to about 0.64 eV. The other spin's edge lies about 0.63 eV lower.", "HSE06 puts the valence top at zone-boundary point k = (0, 0, 0.5), so the holes' masses may differ from these.", "The gap of these bands, 0.20 eV, is well under HSE06's, 1.00, so a light band's mass is probably too light.", "The conduction band may be cerium's 4f, which r²SCAN misplaces.", "The remaining notes are on the crystal's structure and ground state.", "The magnetic order is undecided, since the lowest states are too close to rank with confidence."]}, "run_times": {"this_property": ["r²SCAN+rVV10 single point with band energies, 7 runs (8 atoms, 432 k-points, spin-polarised): from 67 s (bands at 72 k-points) to 5.5 min (bands at 9 k-points) on 16 vCPUs, summing to 22 min.", "BoltzTraP2, band interpolation and Boltzmann transport (8 atoms, 5 bands, 515 irreducible k-points): 24 s on 4 vCPUs (AMD EPYC).", "Together these used 6.0 vCPU-hours."]}}